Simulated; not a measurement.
{"formula": "Ba8InSn2", "space_group": "Immm", "property": "Bader charges", "method": {"name": "r²SCAN, with Bader's analysis of the density", "program": "our DFT code", "known_error": "In our tests on over 100 crystals, our DFT code's and VASP's mean charges of an element differed by 0.01 e in the median, and by about 0.3 e at most, in perchlorates, where our DFT code's match a calculation with all the electrons."}, "notes": ["Sites are numbered by element in the order of the structure's list, and are given only where an element's atoms differ by 0.05 e or more.", "A Bader charge is not an oxidation state: in a salt it's usually smaller, and in an alloy it also counts how the atoms share the space.", "Our own script averages the atoms' charges, and gives any maximum of the density on a bond between two like atoms of a non-metal or metalloid to those atoms.", "The values leave out spin–orbit coupling."], "caution": "Some of these results are doubtful; see the notes after them.", "structure": {"cell": {"a": 5.783, "b": 9.767, "c": 17.281}, "sites": [["Ba", "4g", 0, 0.3171, 0], ["Ba", "4i", 0, 0, 0.1432], ["Ba", "8l", 0, 0.222, 0.3425], ["In", "2b", 0, 0.5, 0.5], ["Sn", "4j", 0.5, 0, 0.3098]], "relaxed_in": "r²SCAN", "starting_structure": "a calculated one from the Alexandria database"}, "values": {"mean_charges_e": null}, "ground_state": {"method": "r²SCAN", "program": "our DFT code", "energy_above_hull_meV_per_atom": 97, "magnetic_order": "ferromagnetic", "kind_of_order_is_decided_in_this_method": false}, "notes_on_the_results": {"notes": ["A run for this analysis departs from the ground state's: a moment differs by 0.27 μB. So one of the two isn't converged, or they are in different states. For that reason its figures, which follow, don't count as the crystal's values.", "Bader charges, in e, as each element's mean: Ba +0.84, In −2.28 and Sn −2.24.", "Where an element's atoms differ, their charges by site are: Ba1 +0.68, Ba2 +0.77 and Ba3 +0.96.", "The atoms' regions have mean volumes, in Å³, of: Ba 37.6, In 64.5 and Sn 61.5.", "The remaining notes are on the crystal's structure and ground state.", "The magnetic order is undecided, since the lowest states are too close to rank with confidence. DFT often gives a metal weak moments that the real one lacks, so this one's may not be real."]}, "run_times": {"this_property": ["Our DFT code, r²SCAN single point with Bader charges, 2 runs (11 atoms, 192 k-points, spin-polarised): 81 s to 2.0 min each on 16 vCPUs (Intel Xeon)."]}}